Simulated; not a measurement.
{"subject": "A step of wet etching: the Si–O bond of Si(OSiH₃)₂F–OSiH₃, attacked in water by HF, with 3 further water molecules", "context": "The cluster is a free molecule that stands for one site of SiO₂, with no lattice to hold it. The etchant is met in dilute HF. Clusters and etchants are crossed systematically, so this needn't be a workable etch, and one step's rate isn't a film's etch rate.", "cluster_smiles": "F[Si:1](O[SiH3])(O[SiH3])[O:2][SiH3]", "etchant_smiles": "[FH:3]", "numbered_atoms": "1 is the centre, 2 leaves it, and 3 or an atom like it attacks. Protons on N, O, S and halogens are free to move, so the names are of the starting forms.", "total_charge": 0, "method": {"search": "A learned potential (OrbMol-v2), with a correction for the solvent that we fitted to DFT, searched at random for the complexes, intermediates and saddles, with protons passing directly or by way of the other molecules. It kept only paths on which the named etchant breaks the named bond, though a water may bind the centre too, and which leave the cluster's other bonds whole. So an attack by another of the molecules, on another bond or on a capping group may be faster. Most of that search ran on a quicker network that we taught to copy the potential, which then refined the lowest. All structures are closed shells, so no path by way of radicals, or of the solid's own electrons and holes, was searched.", "structures_and_vibrations": "B3LYP-D4 in PySCF, in a C-PCM continuum of water with SMD's radii (but at least 2 Å for metals), then converged the lowest candidates, followed each saddle downhill to both its ends by relaxations in short steps, and gave the vibrations, by differences of its forces. Its basis is def2-SVP on H to F, and def2-TZVP on heavier atoms without the main groups' f functions, with diffuse functions on N, chalcogens and halogens. Every structure, vibration and energy here is from DFT or beyond. ", "energies": "Final energies are single points by PySCF, in the def2-TZVPD basis with density fitting, in SMD's continuum of water at 25 °C, with SMD18's radii for Br and I and at least 2 Å for each metal. Elements past Kr have def2's scalar-relativistic core potentials, and there is no other relativity, no spin–orbit coupling and no counterpoise correction. The second continuum is C-PCM, with 1.2 times the van der Waals radii (1.32 Å for H, and at least 2.4 Å for metals) and no surface tensions. The values in a vacuum are on the same structures. There most ions with two or more negative charges don't bind their last electrons, which only the basis holds in. CCSD(T) is a composite estimate of its basis limit in a vacuum, with ωB97M-V's solvation energy added: Hartree–Fock in quadruple zeta, MP2's correlation extrapolated from triple and quadruple zeta (both by PySCF), and Psi4's DLPNO-CCSD(T) less its local MP2 in triple zeta, with its normal cut-offs, but for a tight one on pairs and looser ones on triples. The bases are jun-cc-pV(n+d)Z for H, B to F and Al to Cl, cc-pwCVnZ for the d block, and aug-cc-pwCVnZ less its highest diffuse shell for the heavier p block, with core potentials from Cu on. The d block's outer cores and the heavier p block's d shells are correlated, and other cores are frozen. On 14 small reactions of ours, the local approximation was 0.014 eV (0.6% of their mean size) from canonical CCSD(T) on average, and at most 0.04 eV (3%), and bound every complex a little too weakly.", "charges_and_bond_orders": "Charges, Wiberg's bond orders (both in intrinsic atomic orbitals) and frontier levels are ωB97M-V's in SMD. Atoms are numbered by their lines in that point's own structure, and angles are in degrees.", "free_energies": "A free energy adds to each method's energy the zero-point and thermal terms of a rigid rotor and harmonic oscillator, with Grimme's free-rotor entropy for soft modes, at 1 mol/L. Each state is the lowest arrangement that was found for it, with no symmetry number or entropy of conformers, so values are for one bond. Changes of conformer and of hydrogen bonds, the moves of protons away from an intermediate's centre or within the reactants' and products' complexes, and a metal's uptake of water are all taken to be fast.", "barriers_and_rates": "The barrier is the largest rise in free energy along the path, from the separate reactants, their complex, or any intermediate that is reached before that rise's top. B3LYP-D4, with estimated thermal terms, judges which minima off the path are so reached. But where such a minimum seemed deep enough to raise the barrier, and its way in lay within about 30 kJ/mol of that top, ωB97M-V at 25 °C settles it for all methods. Every method's barrier is along the path that is lowest by ωB97M-V, which needn't be its own lowest. Rates are Eyring's, with no tunnelling or recrossing. The continuum is that of pure water at 25 °C at every temperature, which is a rough stand-in for a hot or concentrated bath, and its own entropy is counted in the energy. Bringing molecules together costs a gas's entropy here, so a barrier from the separate reactants probably grows too fast with temperature, by roughly 15 kJ/mol in 100 K, and these rates give no reliable activation energy."}, "known_errors": "These calculations missed their check against measurements, in every method. On 31 measured rates of molecules in water, ωB97M-V's barriers are 13 kJ/mol (17%) off on average, which is over a hundredfold in rate. It orders 49 of 53 clearly different pairs of molecules' rates rightly, but its differences are about as far off as the measured ones are large. Against 19 etch rates of Si, Ge and their compounds, each taken as one site's barrier, it's 27 kJ/mol (30%) off, and orders only 16 of 21 clear pairs rightly, so it doesn't predict selectivities. Its 22 activation energies are 30 kJ/mol (51%) too low on average. No molecule tested an oxidation, fluoride's attack on Si, or any bond of Si or Ge but Si–O, and nothing tested HfO₂, ZrO₂, a low-k film or any III–V compound but AlN. For Si–O bonds, ωB97M-V's barriers are 13 kJ/mol (19%) too high on average for four methylsiloxanes with H₃O⁺ and OH⁻, but 30 (30%) too low against six etch rates of silica. In our own tests, three new searches in place of the one, with an earlier and less thorough way of following them up, moved 102 barriers by 4 kJ/mol (6%) on average, 13 of them by over 10, and by at most 26. Converging and vibrating the structures again in a triple-zeta basis on every atom moved 21 smaller cases' barriers by 1.2 kJ/mol (1.4%) on average, and by at most 4. The forces leave out the grid's response. Adding it, on a finer grid, moved 34 structures' free energies by 0.3 kJ/mol on average (0.4% of a typical barrier), and by at most 3.", "separate_reactants": {"about": "The zero of every level is the cluster alone at 1 mol/L, and the etchant together with its waters at 1 mol/L, each in the continuum.", "cluster": {"centre": "Si2", "centre's_charge": 2.02, "centre's_neighbours": [{"atoms": "Si2–O7", "group": "O(Si), which leaves", "length_ang": 1.605, "bond_order": 0.75, "charge": -1.02, "hydrogen_bonds_accepted": 0}, {"atoms": "Si2–F1", "group": "F", "length_ang": 1.605, "bond_order": 0.63, "charge": -0.58, "hydrogen_bonds_accepted": 0, "angle_from_the_leaving_atom": 107}, {"atoms": "Si2–O3", "group": "O(Si)", "length_ang": 1.606, "bond_order": 0.75, "charge": -1.02, "hydrogen_bonds_accepted": 0, "angle_from_the_leaving_atom": 112}, {"atoms": "Si2–O5", "group": "O(Si)", "length_ang": 1.606, "bond_order": 0.75, "charge": -1.02, "hydrogen_bonds_accepted": 0, "angle_from_the_leaving_atom": 112}], "highest_filled_eV": -11.24, "lowest_empty_eV": 0.705}, "etchant_with_its_waters": {"molecules": "HF + 3 H₂O", "highest_filled_eV": -11.694}}, "mechanism": "associative: the centre takes a new group, and the bond breaks afterwards", "lowest_path_found": [{"point": "the reactants' complex", "molecules": "Si₄H₉O₃F + HF + 3 H₂O", "free_energy_at_25_C_kJ_per_mol": {"ωB97M-V": 30.0, "PBE0-D3(BJ)": 32.3, "r²SCAN-D4": 28.4, "LC-ωPBE-D3(BJ)": 30.9, "CCSD(T)": 36.2, "ωB97M-V in C-PCM": 34.7}, "energy_without_thermal_terms_by_ωB97M-V_kJ_per_mol": -30.7, "centre": "Si2", "centre's_charge": 2.0, "centre's_neighbours": [{"atoms": "Si2–O7", "group": "O(Si), which leaves", "length_ang": 1.604, "bond_order": 0.75, "charge": -1.01, "hydrogen_bonds_accepted": 0}, {"atoms": "Si2–F1", "group": "F", "length_ang": 1.611, "bond_order": 0.62, "charge": -0.58, "hydrogen_bonds_accepted": 0, "angle_from_the_leaving_atom": 107}, {"atoms": "Si2–O3", "group": "O(Si)", "length_ang": 1.605, "bond_order": 0.75, "charge": -1.01, "hydrogen_bonds_accepted": 0, "angle_from_the_leaving_atom": 113}, {"atoms": "Si2–O5", "group": "O(Si)", "length_ang": 1.608, "bond_order": 0.75, "charge": -1.01, "hydrogen_bonds_accepted": 0, "angle_from_the_leaving_atom": 112}]}, {"point": "saddle 1", "what": "Between the two ends of its descents, Si2–F9 forms and H22 moves from F9 to O10.", "unstable_mode_per_cm": "123i", "that_mode_mostly_changes": ["Si2–F9", "F9–H22"], "free_energy_at_25_C_kJ_per_mol": {"ωB97M-V": 35.6, "PBE0-D3(BJ)": 43.6, "r²SCAN-D4": 35.8, "LC-ωPBE-D3(BJ)": 39.6, "CCSD(T)": 51.4, "ωB97M-V in C-PCM": 52.9}, "energy_without_thermal_terms_by_ωB97M-V_kJ_per_mol": -30.9, "centre": "Si2", "centre's_charge": 1.96, "centre's_neighbours": [{"atoms": "Si2–O7", "group": "O(Si), which leaves", "length_ang": 1.632, "bond_order": 0.72, "charge": -1.01, "hydrogen_bonds_accepted": 0}, {"atoms": "Si2–F1", "group": "F", "length_ang": 1.645, "bond_order": 0.56, "charge": -0.62, "hydrogen_bonds_accepted": 0, "angle_from_the_leaving_atom": 98}, {"atoms": "Si2–O3", "group": "O(Si)", "length_ang": 1.633, "bond_order": 0.72, "charge": -1.01, "hydrogen_bonds_accepted": 0, "angle_from_the_leaving_atom": 118}, {"atoms": "Si2–O5", "group": "O(Si)", "length_ang": 1.633, "bond_order": 0.72, "charge": -1.01, "hydrogen_bonds_accepted": 0, "angle_from_the_leaving_atom": 118}, {"atoms": "Si2–F9", "group": "F", "length_ang": 2.151, "bond_order": 0.2, "charge": -0.62, "hydrogen_bonds_accepted": 1, "angle_from_the_leaving_atom": 83}], "other_changing_bonds": [{"atoms": "F9–H22", "length_ang": 1.401, "bond_order": 0.2}, {"atoms": "O10–H22", "length_ang": 1.037, "bond_order": 0.63}]}, {"point": "intermediate 1", "what": "an adduct", "molecules": "Si₄H₉O₃F₂⁻ + H₃O⁺ + 2 H₂O", "free_energy_at_25_C_kJ_per_mol": {"ωB97M-V": 30.6, "PBE0-D3(BJ)": 35.4, "r²SCAN-D4": 23.2, "LC-ωPBE-D3(BJ)": 33.7, "CCSD(T)": 44.5, "ωB97M-V in C-PCM": 44.5}, "energy_without_thermal_terms_by_ωB97M-V_kJ_per_mol": -40.1, "centre": "Si2", "centre's_charge": 1.94, "centre's_neighbours": [{"atoms": "Si2–O7", "group": "O(Si), which leaves", "length_ang": 1.679, "bond_order": 0.65, "charge": -0.99, "hydrogen_bonds_accepted": 1}, {"atoms": "Si2–F1", "group": "F", "length_ang": 1.687, "bond_order": 0.51, "charge": -0.64, "hydrogen_bonds_accepted": 0, "angle_from_the_leaving_atom": 90}, {"atoms": "Si2–O3", "group": "O(Si)", "length_ang": 1.679, "bond_order": 0.65, "charge": -0.99, "hydrogen_bonds_accepted": 1, "angle_from_the_leaving_atom": 119}, {"atoms": "Si2–O5", "group": "O(Si)", "length_ang": 1.66, "bond_order": 0.69, "charge": -1.02, "hydrogen_bonds_accepted": 0, "angle_from_the_leaving_atom": 121}, {"atoms": "Si2–F9", "group": "F", "length_ang": 1.761, "bond_order": 0.44, "charge": -0.62, "hydrogen_bonds_accepted": 0, "angle_from_the_leaving_atom": 89}]}, {"point": "saddle 2", "what": "Between the two ends of its descents, Si2–O7 breaks and H22 moves from O11 to O7.", "unstable_mode_per_cm": "151i", "that_mode_mostly_changes": ["Si2–O7"], "free_energy_at_25_C_kJ_per_mol": {"ωB97M-V": 42.1, "PBE0-D3(BJ)": 51.1, "r²SCAN-D4": 46.0, "LC-ωPBE-D3(BJ)": 48.9, "CCSD(T)": 48.1, "ωB97M-V in C-PCM": 47.2}, "energy_without_thermal_terms_by_ωB97M-V_kJ_per_mol": -17.0, "centre": "Si2", "centre's_charge": 2.01, "centre's_neighbours": [{"atoms": "Si2–O7", "group": "OH(Si), which leaves", "length_ang": 2.279, "bond_order": 0.2, "charge": -0.88, "hydrogen_bonds_accepted": 0}, {"atoms": "Si2–F1", "group": "F", "length_ang": 1.637, "bond_order": 0.58, "charge": -0.6, "hydrogen_bonds_accepted": 0, "angle_from_the_leaving_atom": 176}, {"atoms": "Si2–O3", "group": "O(Si)", "length_ang": 1.61, "bond_order": 0.76, "charge": -1.01, "hydrogen_bonds_accepted": 0, "angle_from_the_leaving_atom": 84}, {"atoms": "Si2–O5", "group": "O(Si)", "length_ang": 1.616, "bond_order": 0.73, "charge": -1.01, "hydrogen_bonds_accepted": 0, "angle_from_the_leaving_atom": 80}, {"atoms": "Si2–F9", "group": "F", "length_ang": 1.61, "bond_order": 0.62, "charge": -0.57, "hydrogen_bonds_accepted": 0, "angle_from_the_leaving_atom": 80}], "other_changing_bonds": [{"atoms": "O7–H22", "length_ang": 1.022, "bond_order": 0.66}, {"atoms": "O11–H22", "length_ang": 1.552, "bond_order": 0.18}], "other_imaginary_modes_counted_as_real_per_cm": ["81i"]}, {"point": "the products' complex", "molecules": "Si₃H₆O₂F₂ + SiH₄O + 3 H₂O", "free_energy_at_25_C_kJ_per_mol": {"ωB97M-V": 27.4, "PBE0-D3(BJ)": 31.1, "r²SCAN-D4": 27.3, "LC-ωPBE-D3(BJ)": 30.8, "CCSD(T)": 30.1, "ωB97M-V in C-PCM": 35.0}, "energy_without_thermal_terms_by_ωB97M-V_kJ_per_mol": -34.1, "centre": "Si2", "centre's_charge": 2.07, "centre's_neighbours": [{"atoms": "Si2–O7", "group": "OH(Si), which leaves", "length_ang": 3.339, "bond_order": 0, "charge": -0.89, "hydrogen_bonds_accepted": 1}, {"atoms": "Si2–F1", "group": "F", "length_ang": 1.599, "bond_order": 0.64, "charge": -0.58, "hydrogen_bonds_accepted": 0}, {"atoms": "Si2–O3", "group": "O(Si)", "length_ang": 1.59, "bond_order": 0.78, "charge": -1.01, "hydrogen_bonds_accepted": 0}, {"atoms": "Si2–O5", "group": "O(Si)", "length_ang": 1.592, "bond_order": 0.78, "charge": -1.01, "hydrogen_bonds_accepted": 0}, {"atoms": "Si2–F9", "group": "F", "length_ang": 1.595, "bond_order": 0.64, "charge": -0.57, "hydrogen_bonds_accepted": 0}]}], "barrier": {"at_25_C_kJ_per_mol": {"ωB97M-V": 42.1, "PBE0-D3(BJ)": 51.1, "r²SCAN-D4": 46.0, "LC-ωPBE-D3(BJ)": 48.9, "CCSD(T)": 51.4, "ωB97M-V in C-PCM": 52.9}, "range_over_the_methods_kJ_per_mol": 10.8, "that_range_as_percent_of_ωB97M-V's_barrier": 26, "by_ωB97M-V_it_runs": "from the separate reactants to saddle 2", "its_parts_by_ωB97M-V_kJ_per_mol": {"energy_in_a_vacuum": -11.6, "the_continuum": -5.4, "zero_point_energy": 6.3, "thermal_enthalpy": 2.2, "minus_T_times_entropy": 50.6}, "the_same_rise_by_the_structures'_B3LYP-D4_kJ_per_mol": 61.2}, "rates": [{"celsius": 25, "barrier_by_ωB97M-V_kJ_per_mol": 42.1, "log10_of_the_rate_per_second_with_1_mol_per_L_of_etchant": {"ωB97M-V": 5.4, "PBE0-D3(BJ)": 3.8, "r²SCAN-D4": 4.7, "LC-ωPBE-D3(BJ)": 4.2, "CCSD(T)": 3.8, "ωB97M-V in C-PCM": 3.5}, "log10_of_the_dilute_rate_constant_from_the_separate_reactants_by_ωB97M-V_L_per_mol_s": 5.4}, {"celsius": 80, "barrier_by_ωB97M-V_kJ_per_mol": 51.6, "log10_of_the_rate_per_second_with_1_mol_per_L_of_etchant": {"ωB97M-V": 5.2, "PBE0-D3(BJ)": 3.9, "r²SCAN-D4": 4.7, "LC-ωPBE-D3(BJ)": 4.2, "CCSD(T)": 3.7, "ωB97M-V in C-PCM": 3.5}}], "another_path": {"mechanism": "associative: the centre takes a new group, and the bond breaks afterwards", "points": ["the reactants' complex", "saddle 1", "intermediate 1", {"point": "saddle 3", "what": "Between the two ends of its descents, H22 moves from O12 to O7.", "unstable_mode_per_cm": "502i", "that_mode_mostly_changes": ["O12–H22", "O7–H22"], "free_energy_at_25_C_kJ_per_mol": {"ωB97M-V": 41.8, "PBE0-D3(BJ)": 44.7, "r²SCAN-D4": 35.0, "LC-ωPBE-D3(BJ)": 43.2, "CCSD(T)": 52.5, "ωB97M-V in C-PCM": 47.9}, "energy_without_thermal_terms_by_ωB97M-V_kJ_per_mol": -22.6, "note": "By ωB97M-V, with the thermal terms, it lies under a neighbouring minimum, and so is no barrier from that side.", "centre": "Si2", "centre's_charge": 1.96, "centre's_neighbours": [{"atoms": "Si2–O7", "group": "OH(Si), which leaves", "length_ang": 1.817, "bond_order": 0.46, "charge": -0.9, "hydrogen_bonds_accepted": 0}, {"atoms": "Si2–F1", "group": "F", "length_ang": 1.633, "bond_order": 0.6, "charge": -0.59, "hydrogen_bonds_accepted": 0, "angle_from_the_leaving_atom": 88}, {"atoms": "Si2–O3", "group": "O(Si)", "length_ang": 1.661, "bond_order": 0.67, "charge": -1.01, "hydrogen_bonds_accepted": 1, "angle_from_the_leaving_atom": 90}, {"atoms": "Si2–O5", "group": "O(Si)", "length_ang": 1.65, "bond_order": 0.68, "charge": -1.01, "hydrogen_bonds_accepted": 0, "angle_from_the_leaving_atom": 88}, {"atoms": "Si2–F9", "group": "F", "length_ang": 1.706, "bond_order": 0.51, "charge": -0.62, "hydrogen_bonds_accepted": 0, "angle_from_the_leaving_atom": 177}], "other_changing_bonds": [{"atoms": "O7–H22", "length_ang": 1.193, "bond_order": 0.42}, {"atoms": "O12–H22", "length_ang": 1.22, "bond_order": 0.41}]}, {"point": "intermediate 2", "what": "an adduct", "molecules": "Si₄H₁₀O₃F₂ + 3 H₂O", "free_energy_at_25_C_kJ_per_mol": {"ωB97M-V": 43.0, "PBE0-D3(BJ)": 48.6, "r²SCAN-D4": 41.1, "LC-ωPBE-D3(BJ)": 46.2, "CCSD(T)": 51.1, "ωB97M-V in C-PCM": 46.3}, "energy_without_thermal_terms_by_ωB97M-V_kJ_per_mol": -25.4, "centre": "Si2", "centre's_charge": 1.97, "centre's_neighbours": [{"atoms": "Si2–O7", "group": "OH(Si), which leaves", "length_ang": 1.864, "bond_order": 0.41, "charge": -0.85, "hydrogen_bonds_accepted": 0}, {"atoms": "Si2–F1", "group": "F", "length_ang": 1.627, "bond_order": 0.61, "charge": -0.59, "hydrogen_bonds_accepted": 0, "angle_from_the_leaving_atom": 87}, {"atoms": "Si2–O3", "group": "O(Si)", "length_ang": 1.654, "bond_order": 0.68, "charge": -1.01, "hydrogen_bonds_accepted": 1, "angle_from_the_leaving_atom": 89}, {"atoms": "Si2–O5", "group": "O(Si)", "length_ang": 1.644, "bond_order": 0.69, "charge": -1.01, "hydrogen_bonds_accepted": 0, "angle_from_the_leaving_atom": 86}, {"atoms": "Si2–F9", "group": "F", "length_ang": 1.691, "bond_order": 0.53, "charge": -0.61, "hydrogen_bonds_accepted": 0, "angle_from_the_leaving_atom": 177}]}, {"point": "saddle 4", "what": "Between the two ends of its descents, Si2–O7 breaks.", "unstable_mode_per_cm": "152i", "that_mode_mostly_changes": ["Si2–O7"], "free_energy_at_25_C_kJ_per_mol": {"ωB97M-V": 45.2, "PBE0-D3(BJ)": 53.2, "r²SCAN-D4": 47.9, "LC-ωPBE-D3(BJ)": 51.3, "CCSD(T)": 52.5, "ωB97M-V in C-PCM": 47.9}, "energy_without_thermal_terms_by_ωB97M-V_kJ_per_mol": -19.1, "centre": "Si2", "centre's_charge": 2.01, "centre's_neighbours": [{"atoms": "Si2–O7", "group": "OH(Si), which leaves", "length_ang": 2.294, "bond_order": 0.19, "charge": -0.87, "hydrogen_bonds_accepted": 0}, {"atoms": "Si2–F1", "group": "F", "length_ang": 1.633, "bond_order": 0.59, "charge": -0.6, "hydrogen_bonds_accepted": 0, "angle_from_the_leaving_atom": 177}, {"atoms": "Si2–O3", "group": "O(Si)", "length_ang": 1.612, "bond_order": 0.74, "charge": -1.01, "hydrogen_bonds_accepted": 0, "angle_from_the_leaving_atom": 80}, {"atoms": "Si2–O5", "group": "O(Si)", "length_ang": 1.622, "bond_order": 0.73, "charge": -1.0, "hydrogen_bonds_accepted": 1, "angle_from_the_leaving_atom": 82}, {"atoms": "Si2–F9", "group": "F", "length_ang": 1.603, "bond_order": 0.64, "charge": -0.57, "hydrogen_bonds_accepted": 0, "angle_from_the_leaving_atom": 80}]}, "the products' complex"], "barrier_at_25_C_kJ_per_mol": {"ωB97M-V": 45.2, "PBE0-D3(BJ)": 53.2, "r²SCAN-D4": 47.9, "LC-ωPBE-D3(BJ)": 51.3, "CCSD(T)": 52.5, "ωB97M-V in C-PCM": 52.9}}, "net_reaction": {"about": "That bond's reaction with the neutral reagent, between separate molecules in the continuum with no explicit water, each at 1 mol/L but for water, which is pure. Against eight measured equilibria, ωB97M-V's net reactions are 28 kJ/mol (109%) too favourable for the four in which HF replaces a borate's OH, and 6 (47%) off on average for the rest. Against the NBS tables (Wagman et al., J. Phys. Chem. Ref. Data 11, Suppl. 2, 1982), ωB97M-V in SMD hydrates a lone HF 14 kJ/mol (43%) too weakly, and a water 4 kJ/mol (16%) too strongly, which by itself makes the side with HF too high.", "smiles": "F + F[Si](O[SiH3])(O[SiH3])O[SiH3] >> F[Si](F)(O[SiH3])O[SiH3] + O[SiH3]", "free_energy_at_25_C_kJ_per_mol": {"ωB97M-V": -23.7, "PBE0-D3(BJ)": -21.8, "r²SCAN-D4": -26.6, "LC-ωPBE-D3(BJ)": -19.7, "CCSD(T)": -23.1, "ωB97M-V in C-PCM": -20.4}, "energy_without_thermal_terms_by_ωB97M-V_kJ_per_mol": -16.1}, "other_saddles_or_held_points": {"about": "These are the structures' own B3LYP-D4 energies, with no thermal terms, above the reactants' complex. None is on the paths above.", "list": [{"between": ["intermediate 1", "an adduct"], "is_a_saddle": true, "energy_kJ_per_mol": 18.8, "changing_bonds_ang": ["O–H 1.20", "O–H 1.22"]}]}, "starts_in_the_search": 9809, "series": ["Si–OSiH₃, with F or OSiH₃ on the centre, in which what changes is the number of OSiH₃ groups on the centre", "Si(OSiH₃)₂R–OSiH₃, in which what changes is the group R on the centre", "Si(OSiH₃)₂F–OSiH₃ with each etchant"], "structures_ang": {"the separate cluster": ["F -1.086 2.367 -0.563", "Si -0.433 0.937 -0.238", "O 0.934 1.213 0.558", "Si 2.558 0.988 0.772", "O -1.490 0.125 0.658", "Si -1.911 -0.629 2.069", "O -0.168 0.209 -1.644", "Si -0.313 -1.086 -2.662", "H 3.202 2.317 0.859", "H 2.765 0.236 2.030", "H 3.104 0.226 -0.376", "H -2.403 -1.984 1.737", "H -2.980 0.158 2.723", "H -0.724 -0.715 2.952", "H 1.004 -1.755 -2.765", "H -0.735 -0.583 -3.988", "H -1.322 -2.026 -2.122"], "the reactants' complex": ["F -2.368 -1.499 -2.079", "Si -1.455 -0.555 -1.146", "O -2.419 -0.045 0.032", "Si -2.669 0.567 1.544", "O -0.946 0.637 -2.096", "Si -0.732 2.260 -2.328", "O -0.245 -1.462 -0.611", "Si 0.642 -2.849 -0.518", "F 3.198 -1.080 1.408", "O 1.177 -0.414 2.549", "O 2.601 0.646 -0.700", "O 0.351 1.324 0.703", "H -1.794 -0.116 2.522", "H -2.422 2.025 1.553", "H -4.088 0.305 1.880", "H -1.529 3.024 -1.342", "H -1.194 2.575 -3.699", "H 0.704 2.591 -2.199", "H -0.073 -3.936 -1.229", "H 1.960 -2.619 -1.148", "H 0.808 -3.204 0.908", "H 2.340 -0.838 1.912", "H 0.537 -1.139 2.628", "H 0.767 0.248 1.920", "H 2.923 -0.034 -0.074", "H 2.380 0.160 -1.508", "H 1.151 1.178 0.139", "H 0.393 2.251 0.980"], "saddle 1": ["F -0.538 -0.411 4.095", "Si -0.348 -0.080 2.495", "O 0.796 1.074 2.655", "Si 1.674 2.040 1.639", "O -1.886 0.377 2.192", "Si -2.761 0.862 0.876", "O 0.119 -1.570 2.022", "Si 0.555 -2.322 0.617", "F -0.099 0.374 0.407", "O 0.170 0.664 -1.998", "O 2.496 -0.306 -2.590", "O -1.720 -0.784 -3.018", "H 0.816 2.977 0.881", "H 2.528 1.253 0.720", "H 2.558 2.834 2.528", "H -2.794 -0.174 -0.182", "H -4.145 1.057 1.377", "H -2.277 2.148 0.328", "H 1.784 -1.734 0.037", "H -0.540 -2.314 -0.378", "H 0.841 -3.729 0.993", "H 0.060 0.560 -0.972", "H 1.084 0.290 -2.246", "H -0.545 0.080 -2.430", "H 3.189 0.375 -2.581", "H 2.748 -0.926 -1.886", "H -2.351 -0.947 -2.296", "H -1.414 -1.667 -3.284"], "intermediate 1": ["F 0.681 1.481 -0.504", "Si -0.670 0.519 -0.194", "O -0.142 -0.612 -1.318", "Si -0.866 -2.003 -1.867", "O -1.696 1.742 -0.648", "Si -3.335 1.886 -0.744", "O -0.199 0.349 1.408", "Si -0.953 -0.401 2.684", "F -2.058 -0.513 0.139", "O 2.505 -0.529 -1.941", "O 2.426 0.873 1.924", "O 3.759 -0.377 0.216", "H -2.188 -1.723 -2.471", "H 0.041 -2.533 -2.914", "H -0.996 -3.013 -0.792", "H -3.611 3.258 -1.238", "H -3.977 1.720 0.582", "H -3.914 0.911 -1.699", "H -0.089 -0.144 3.861", "H -2.293 0.177 2.934", "H -1.056 -1.863 2.476", "H 1.464 0.773 1.704", "H 2.708 0.231 -2.510", "H 1.534 -0.468 -1.746", "H 2.610 1.824 1.872", "H 3.191 0.154 0.934", "H 3.900 -1.281 0.548", "H 3.223 -0.438 -0.695"], "saddle 2": ["F 2.941 1.734 -0.245", "Si 1.691 0.689 -0.082", "O 0.676 1.307 -1.168", "Si -0.690 0.988 -2.048", "O 2.447 -0.710 -0.373", "Si 3.911 -1.349 -0.811", "O -0.016 -0.770 0.302", "Si 0.143 -2.416 0.111", "F 1.367 1.036 1.456", "O -4.186 -0.102 0.196", "O -1.928 0.147 1.762", "O -1.017 2.752 1.911", "H -0.624 -0.367 -2.639", "H -1.895 1.128 -1.204", "H -0.725 2.000 -3.129", "H 4.924 -1.024 0.219", "H 4.324 -0.794 -2.121", "H 3.728 -2.813 -0.908", "H -1.174 -3.026 0.422", "H 1.161 -2.974 1.032", "H 0.511 -2.716 -1.289", "H -0.781 -0.420 0.883", "H -0.072 2.548 2.001", "H -4.999 0.285 0.556", "H -1.706 1.103 1.850", "H -4.018 0.398 -0.619", "H -2.758 0.107 1.231", "H -1.237 3.262 2.706"], "the products' complex": ["F 1.631 -1.218 -3.317", "Si 1.019 -0.736 -1.920", "O 1.897 0.481 -1.393", "Si 2.630 1.445 -0.264", "O 0.927 -1.999 -0.956", "Si 1.214 -2.780 0.478", "O -0.270 0.344 0.965", "Si -0.039 0.563 2.591", "F -0.446 -0.238 -2.305", "O -1.265 2.375 -0.400", "O -3.476 0.988 -1.201", "O -2.464 -1.186 0.149", "H 2.892 0.664 0.963", "H 1.755 2.600 0.027", "H 3.905 1.908 -0.854", "H -0.054 -2.884 1.227", "H 1.727 -4.128 0.148", "H 2.221 -2.022 1.252", "H -1.334 0.775 3.288", "H 0.603 -0.666 3.105", "H 0.835 1.735 2.847", "H -0.609 1.130 0.439", "H -2.076 1.956 -0.786", "H -0.710 2.613 -1.158", "H -3.524 0.807 -2.152", "H -3.178 0.139 -0.790", "H -2.179 -1.912 -0.426", "H -1.631 -0.753 0.444"], "saddle 3": ["F 0.993 1.561 1.853", "Si -0.186 0.566 1.317", "O 0.270 -0.979 0.911", "Si 0.459 -2.346 1.842", "O -1.728 1.100 1.072", "Si -3.162 1.108 1.891", "O 0.194 1.127 -0.368", "Si -0.916 1.713 -1.485", "F -0.524 0.117 2.928", "O 0.205 -1.671 -1.837", "O 2.575 -0.781 -2.771", "O 2.536 1.056 -0.947", "H 1.450 -2.116 2.918", "H -0.833 -2.779 2.419", "H 0.961 -3.390 0.920", "H -3.558 -0.270 2.268", "H -4.172 1.680 0.971", "H -3.067 1.950 3.107", "H -0.120 1.908 -2.720", "H -1.472 3.013 -1.054", "H -1.992 0.735 -1.738", "H 1.350 1.112 -0.667", "H 0.055 -2.628 -1.825", "H 0.218 -1.401 -0.893", "H 3.266 -1.449 -2.638", "H 1.727 -1.215 -2.485", "H 2.829 1.912 -1.301", "H 2.642 0.367 -1.688"], "intermediate 2": ["F 0.912 1.598 1.919", "Si -0.218 0.561 1.375", "O 0.312 -0.943 0.937", "Si 0.641 -2.313 1.826", "O -1.748 1.068 1.056", "Si -3.222 1.076 1.807", "O 0.190 1.164 -0.342", "Si -0.906 1.825 -1.453", "F -0.588 0.089 2.956", "O 0.086 -1.634 -1.821", "O 2.533 -0.938 -2.778", "O 2.595 0.992 -0.942", "H 1.619 -2.010 2.895", "H -0.600 -2.870 2.410", "H 1.221 -3.283 0.871", "H -3.627 -0.304 2.161", "H -4.184 1.649 0.839", "H -3.177 1.916 3.026", "H -0.077 2.066 -2.656", "H -1.442 3.102 -0.944", "H -1.980 0.864 -1.758", "H 1.216 1.111 -0.616", "H -0.135 -2.578 -1.807", "H 0.141 -1.371 -0.879", "H 3.168 -1.653 -2.620", "H 1.657 -1.294 -2.481", "H 2.941 1.814 -1.323", "H 2.672 0.297 -1.658"], "saddle 4": ["F 0.881 1.811 -1.881", "Si 0.093 0.973 -0.722", "O -1.426 1.459 -0.957", "Si -2.419 2.346 -1.945", "O 0.528 -0.531 -1.142", "Si -0.112 -2.073 -1.083", "O -0.939 -0.142 0.997", "Si -2.530 0.093 1.426", "F 0.865 1.605 0.532", "O 0.821 -0.989 2.698", "O 3.299 -0.531 1.697", "O 3.408 -0.691 -1.054", "H -3.781 2.254 -1.379", "H -1.964 3.755 -1.969", "H -2.387 1.778 -3.312", "H -1.579 -2.021 -1.248", "H 0.261 -2.734 0.184", "H 0.501 -2.796 -2.219", "H -2.790 -0.713 2.644", "H -2.799 1.520 1.717", "H -3.402 -0.368 0.324", "H 1.726 -0.839 2.313", "H 0.754 -1.948 2.825", "H -0.278 -0.486 1.686", "H 3.363 -0.548 0.710", "H 3.580 0.362 1.950", "H 3.859 0.047 -1.494", "H 2.468 -0.592 -1.298"]}, "run_times": ["search by a learned potential (OrbMol-v2) plus a model of solvation (28 atoms): 778 s on 32 vCPUs (AMD EPYC).", "convergence of saddles, with the descents to their ends, by B3LYP-D4 in C-PCM water, in PySCF, 6 runs (28 atoms): 400 to 1,134 s each on 16 vCPUs (AMD EPYC).", "relaxation of the lowest candidates by B3LYP-D4 in C-PCM water, in PySCF, 4 runs (28 atoms): 432 to 771 s each on 16 vCPUs (AMD EPYC).", "vibrations by B3LYP-D4 in C-PCM water, in PySCF, 8 runs (28 atoms): 616 to 825 s each on 32 vCPUs (AMD EPYC, Intel Xeon).", "def2-TZVPD single points in PySCF, in four functionals in SMD water, and in ωB97M-V also in C-PCM and a vacuum, 9 runs (28 atoms): 477 to 757 s each on 8 vCPUs (AMD EPYC, Intel Xeon).", "search by a learned potential (OrbMol-v2) plus a model of solvation, 3 runs (11 to 17 atoms): 125 to 238 s each on 16 vCPUs (AMD EPYC).", "relaxation of the lowest candidates by B3LYP-D4 in C-PCM water, in PySCF (17 atoms): 213 s on 8 vCPUs (AMD EPYC).", "vibrations by B3LYP-D4 in C-PCM water, in PySCF, 2 runs (13 to 17 atoms): 110 to 227 s each on 16 vCPUs (AMD EPYC, Intel Xeon).", "relaxation of the lowest candidates by B3LYP-D4 in C-PCM water, in PySCF, 4 runs (2 to 13 atoms): 12 to 272 s each on 4 vCPUs (AMD EPYC).", "vibrations by B3LYP-D4 in C-PCM water, in PySCF, 3 runs (2 to 11 atoms): 7 to 113 s each on 4 vCPUs (AMD EPYC).", "search by a learned potential (OrbMol-v2) plus a model of solvation, 2 runs (2 to 6 atoms): 11 to 18 s each on 4 vCPUs (AMD EPYC).", "def2-TZVPD single points in PySCF, in four functionals in SMD water, and in ωB97M-V also in C-PCM and a vacuum, 5 runs (2 to 17 atoms): 11 to 256 s each on 4 vCPUs (AMD EPYC)."]}